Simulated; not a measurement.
{"formula": "NaInSeS", "space_group": "I2_12_12_1", "property": "orbital make-up of the electronic states", "method": {"name": "r²SCAN+rVV10, with Löwdin's projections of the states", "program": "our DFT code", "known_error": "In our tests on 61 crystals, our DFT code and VASP agreed within 0.05 eV on a centre and 1 point on a share nine times in ten, but another choice of orbitals often changes a share by 10 to 60% of itself, and typically moves a centre by 0.1 eV, or by 0.3 for an early metal's d and 0.7 for a metal's p."}, "notes": ["Our DFT code projects the states on free atoms' orbitals, made orthogonal by Löwdin's method, and our own script averages over energy, so counts and shares are approximate.", "A shell's centre is the mean energy of the middle 80% of its filled states, over all its element's atoms, and its marks are the means around their 10% and 90% points. Its count includes its share of the bonds, so a formally empty shell has one too.", "Energies are from the valence-band top, and states are counted down to −17 eV. A shell may have gaps between its marks, so its centre is a mean and needn't be a level. Weight in a distant band can pull a mark far out, and the centre too.", "The shares of the highest filled and the lowest empty state are means over any states that are degenerate with them. Those within 0.3 eV can differ, since a flatter band nearby can outweigh that state.", "These states are calculated without spin–orbit coupling, which would split In 5p and Se 4p.", "The remaining notes are on the crystal's structure and ground state.", "The gap in r²SCAN+rVV10 is typically 20 to 30% too narrow, by our tests."], "caution": "Some of these results are doubtful; see the notes after them.", "values": {"filled_shells": {"In 5s": {"electrons_per_atom": 1.0, "centre_eV": -5.76, "lower_mark_eV": -12.1, "upper_mark_eV": -3.7}, "In 5p": {"electrons_per_atom": 1.6, "centre_eV": null, "lower_mark_eV": null, "upper_mark_eV": -1.3}, "Se 4p": {"electrons_per_atom": 4.8, "centre_eV": -1.43, "lower_mark_eV": -3.8, "upper_mark_eV": -0.5}, "S 3p": {"electrons_per_atom": 4.9, "centre_eV": -1.65, "lower_mark_eV": -4.1, "upper_mark_eV": -0.5}}, "shares_within_0.3_eV_of_the_valence_band_top_percent": {"Se 4p": 49, "S 3p": 47, "In 5p": 1, "the rest": 3}, "shares_within_0.3_eV_of_the_conduction_band_bottom_percent": {"In 5s": 25, "Se 4p": 12, "S 3p": 10, "In 5p": 1, "the rest": 52}, "shares_of_the_highest_filled_state_percent": {"Se 4p": 50, "S 3p": 48, "the rest": 2}, "shares_of_the_lowest_empty_state_percent": {"In 5s": 24, "Se 4p": 10, "S 3p": 8, "the rest": 59}}, "structure": {"cell": {"a": 6.614, "b": 6.742, "c": 9.832}, "sites": [["Na", "4c", 0, 0.25, 0.1028], ["In", "4c", 0, 0.25, 0.6214], ["Se", "4a", 0.7244, 0, 0.25], ["S", "4b", 0.25, 0.957, 0]], "relaxed_in": "r²SCAN+rVV10", "starting_structure": "a calculated one from the Open Quantum Materials Database"}, "ground_state": {"method": "r²SCAN+rVV10", "program": "our DFT code", "energy_above_hull_meV_per_atom": 57, "magnetic_order": "none"}, "notes_on_the_results": {"notes": ["Part of In 5p lies far down, among the s bands, which pull its lower mark down to −11.7 eV, and can pull its centre too, which comes out at −4.80 eV, so neither is given as a value.", "The rest of the states lies in shells that aren't named, such as most elements' outer s, or in no orbital, as between the atoms. At the conduction-band bottom it is so large that the named shells are a poor description. Most metals' empty p shells aren't projected on, so their neighbours' counts and shares take in part of that weight."]}, "run_times": {"this_property": ["Our DFT code, r²SCAN+rVV10 single point with density of states (8 atoms, 5×5×5 k-mesh, 11×11×11 k-mesh for the density of states): 35 s on 16 vCPUs (Intel Xeon)."]}}